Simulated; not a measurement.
{"formula": "CuInS2", "space_group": "I-42d", "property": "vacancy", "of": {"defect": "S vacancy", "charge": 0}, "method": {"name": "r²SCAN supercell, relaxed in a fixed cell", "program": "dft", "known_error": "In 25 pure metals the vacancy's energy was 0.3 eV from the measured one on average and up to 1.1 eV off, and five vacancies other than O's in compounds with a gap were 0.2 to 1.1 eV too low; no alloy or metallic compound was checked, and of magnetic compounds only two oxides, whose O vacancies were 0.3 and 0.9 eV too high."}, "notes": ["It is in a supercell of 64 atoms that repeats every 11.0 Å.", "In the compound the chemical potential of S is at most its element's, and wherever it is lower, the vacancy costs less by as much.", "Only the neutral defect was calculated, though in a crystal with a gap a charged one may cost less.", "The remaining notes are on the crystal's structure and ground state.", "r²SCAN puts Cu's and Ag's filled d levels too high, so such a compound's gap is typically 0.6 to 1.1 eV too narrow, and can close."], "structure": {"cell": {"a": 5.522, "c": 11.131}, "sites": [["Cu", "4a", 0, 0, 0], ["In", "4b", 0, 0, 0.5], ["S", "8d", 0.2217, 0.25, 0.125]], "relaxed_in": "r²SCAN", "starting_structure": "a measured one from the Crystallography Open Database"}, "values": {"formation_energy_with_its_atom_put_in_its_element_eV": 2.16, "the_same_with_no_atom_moved_eV": 3.39, "element_as": "orthorhombic S₈ (space group Fddd)", "change_of_net_moment_muB": 0.0}, "ground_state": {"method": "r²SCAN", "program": "dft", "energy_above_hull_meV_per_atom": 0, "magnetic_order": "none"}, "notes_on_the_results": {"notes": ["Relaxing moves the nearest atoms: 2 Cu by 0.56 Å outwards on average; 2 In by 0.44 Å inwards on average. The distances that shorten by 0.4 Å or more, to under 3.6 Å, are 1 In–In from 3.92 to 2.96 Å and 4 Cu–In from 3.91 to 3.49 Å.", "The crystal's gap in r²SCAN is 0.36 eV, and the vacancy leaves no level deep in it, and no free electrons or holes. Its filled levels lie in the valence band or near it, so any electrons that it frees lie that low, which doesn't rule out a deep donor.", "A learned potential (PET-OMat) gave DFT its first guess. It also pushed the atoms around this vacancy to look for other minima, and the lowest that it reached in that way led DFT to the same energy as another starting structure. From the undistorted crystal, DFT reached the same energy."]}, "run_times": {"this_property": ["The learned potential PET-OMat, relaxations of a supercell with a vacancy (63 atoms, 1 defect position): 45 s on 16 vCPUs (AMD EPYC).", "r²SCAN relaxation in a fixed cell, 4 runs (9 k-points): from 38 s (64 atoms, 5 steps) to 70 s (63 atoms, 7 steps) on 16 vCPUs (AMD EPYC), summing to 3.6 min.", "r²SCAN single point, 8 runs (63 atoms): from 28 s (9 k-points) to 73 s (32 k-points) on 16 vCPUs (AMD EPYC), summing to 7.0 min.", "r²SCAN single point (8 atoms, 72 k-points): 8 s on 4 vCPUs (AMD EPYC).", "Together these used 3.1 vCPU-hours.", "Its runs, timed or not, include those on the perfect crystal, but not any shared ones behind its element's energy."]}}